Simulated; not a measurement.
{"formula": "YN", "space_group": "Fm-3m", "property": "point defect", "of": {"defect": "S on N's site"}, "method": {"name": "HSE06 supercell at one k-point, with the atoms held where r²SCAN left them after a search in PBEsol, and corrected for its size", "program": "VASP 6.6.1, with our DFT code for the band gap and the permittivities, and pydefect 0.10.1 for the correction", "known_error": "Twenty donors' levels were 0.13 eV from measured ones on average, but the eight deeper than 0.1 eV were 0.3 off and the worst 1.2."}, "notes": ["Charges from +1 to −1 were calculated, in a supercell of 54 atoms whose images lie 10.4 Å apart. There, at one mean-value k-point, away from Γ, VASP relaxed seven defect structures with PBEsol, and then, with r²SCAN, the best at each charge that the defect held. A relaxation stops, often at its first step in the second functional, once it is predicted to gain under 4 meV more in the first or 8 meV in the second, and that gain is counted. One that runs out of steps may have up to 50 meV left. The size correction (after Kumagai and Oba) uses a static permittivity of 79.", "Only the nearest neighbours are listed, so longer bonds may be left out.", "A shallow level's depth isn't the hybrid's own, since the model takes its mass and permittivity from the study in r²SCAN."], "caution": "Some of these results are doubtful; see the notes after them.", "values": {"host_band_gap_eV": 1.1, "stable_charges": [1, 0], "further_charges_may_be_stable": true, "transition_levels": [{"charges": "+1/0", "above_valence_band_eV": 1.1, "below_conduction_band_eV": 0.0, "kind": "shallow donor"}]}, "structure": {"cell": {"a": 4.896}, "sites": [["Y", "4a", 0, 0, 0], ["N", "4b", 0.5, 0.5, 0.5]], "relaxed_in": "r²SCAN", "starting_structure": "a measured one from the Crystallography Open Database"}, "ground_state": {"method": "r²SCAN", "program": "our DFT code", "energy_above_hull_meV_per_atom": 0, "magnetic_order": "none"}, "notes_on_the_results": {"notes": ["VASP then ran HSE06 on two of the defect's structures and on the perfect cell, with the atoms held. Those are the states that were stable in r²SCAN or might become so, and the hybrid hasn't tested any other charge. The valence-band top is the perfect cell's highest level, moved by r²SCAN's step from its k-point to the true top, and the gap of 1.1 eV is HSE06's by our DFT code.", "As the Fermi level rises through the gap, the defect's charge goes from +1 to 0. (+1/0) is shallow: no deeper state of its electron was found, and a hydrogen-like model with a calculated band mass of 0.23 free-electron masses binds it by under 0.01 eV. No negative state was found to be stable in the gap.", "Counting from the valence-band top, the study from r²SCAN's energies, in the same gap, has (+1/0) shallow, under 0.01 eV from the conduction-band bottom by a hydrogen-like model.", "At a charge of +1, it has 6 Y at 2.61 Å, where N had 6 Y at 2.45 Å.", "In HSE06 some of the charge is in a band at a charge of 0, so that state is left out.", "At a charge of −1 the extra electrons spread widely from each of the search's usual starting structures that settled in PBEsol, whose conduction band lies too low. So three distorted starting structures were relaxed again at a k-point where that band lies 0.46 eV higher. None gave a settled structure with those electrons localised in the gap. A DX centre isn't ruled out.", "These further numbers aren't settled. A state at a charge of 0 isn't counted, since some of the charge is in a band. If it is counted, then by HSE06's own states, at +1 and 0, (+1/0) lies 0.58 eV inside the conduction band. The energy of so spread an electron depends on the cell. At its one k-point, the perfect crystal's lowest empty level lies 0.89 eV above the conduction-band bottom, and the electron gains up to 0.17 eV by exchange with itself.", "The remaining notes are on the crystal's structure and ground state.", "At its size, the gap in r²SCAN is typically 20 to 40% too narrow, by our tests, and can be under half the real one."]}, "run_times": {"this_property": ["Our DFT code, r²SCAN single point (2 atoms, 7×7×7 k-mesh): 4 s on 4 vCPUs (AMD EPYC).", "Our DFT code, HSE06 single point (2 atoms, 8×8×8 k-mesh): 4 s on 16 vCPUs (AMD EPYC).", "Our DFT code, r²SCAN single point with band energies (2 atoms, 9×9×9 k-mesh, bands at 4 k-points): 7 s on 4 vCPUs (Intel Xeon).", "Our DFT code, r²SCAN DFPT Γ-point phonons, permittivity and Born charges with their ground state (2 atoms, 9×9×9 k-mesh, 15×15×15 k-mesh for the density and further k-points of its own for the field's response): 22 s on 4 vCPUs (Intel Xeon).", "pydefect, finite-size charge corrections, 7 runs: 2 to 3 s each on 4 vCPUs, summing to 16 s.", "Its runs, timed or not, include those on the perfect crystal, and the semilocal search for the defect's structures."]}}